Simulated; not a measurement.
{"formula": "C14H14CuN4O6", "space_group": "P-1", "property": "relaxed structure and formation energy", "method": {"name": "r²SCAN+rVV10", "program": "dft", "known_error": "On molecular and organic crystals with hydrogen in our tests, none with a Hubbard U, it put 14 formation energies 0.1 eV per atom below their measured enthalpies, and made volumes 5% too small, on average. Its competing phases and elements may have used one too. Put on one zero, their energies agreed within 0.13 meV per atom in nine of ten, but about one magnetic run in fifty ended in another state."}, "notes": ["The hull is built from a list of measured and predicted phases of these elements, in the same method. Most of those were relaxed by a learned potential and then loosely by DFT, which in a few left the potential's cell as it was.", "In our tests the cohesive energies of 22 transition metals missed by 0.4 eV per atom on average, and a compound carries its elements' errors in proportion.", "The formation energy leaves out zero-point energy, which matters with so much hydrogen.", "An organic compound can lie far above the hull and still keep, since its bonds change only over high barriers.", "The groups are judged by their atoms' distances, and leave out bonds to metals.", "A label such as C1 counts that element's sites, in the structure's order.", "The formation energy is relative to fcc Cu, graphite, O₂ molecules, N₂ molecules and H₂ molecules.", "Our list of phases has no other structure of this formula, so none was compared.", "r²SCAN binds monovalent Cu in oxides too weakly against divalent Cu and the metal, by about 0.1 eV for each Cu atom in our test against measurement. So it makes Cu₂O unstable against CuO and Cu, though the real one is stable.", "Without a U, the gap in r²SCAN+rVV10 of a compound with moments on an open d shell can be several times too narrow.", "r²SCAN+rVV10 can choose the wrong magnetic order, or give one to a crystal that really has none."], "caution": "Some of these results are doubtful; see the notes after them.", "values": {"formation_energy_eV_per_atom": -0.281, "energy_above_hull_meV_per_atom": 275, "cohesive_energy_eV_per_atom": 4.92, "band_gap_eV": 1.29, "gap_is_direct": false, "least_direct_gap_eV": 1.31, "density_g_per_cm3": 1.74, "volume_Å3_per_atom": 9.72, "magnetic_order": "ferromagnetic", "kind_of_order_is_decided_in_this_method": false, "net_moment_μB_per_formula_unit": 1.0, "covalent_groups_of_non_metals_per_formula_unit": {"C3H7NO": 2, "C8N2O4": 1}, "dimensions_of_bonding": 1, "is_polar": false, "nearest_neighbours_Å": {"C–H": 1.08, "C–N": 1.16, "C–O": 1.24, "C–C": 1.4, "Cu–O": 1.95}, "neighbours": {"Cu": "6 O (2 at 1.95, 2 at 1.98 and 2 at 2.30 Å) [CuO₆ octahedron, uneven bonds, angles 77 to 103°]", "C1 and C7": "3 H at 1.08 to 1.09 Å and 1 N at 1.45 Å", "C2 and C3": "1 O at 1.24 to 1.25 Å and 2 C at 1.40 to 1.53 Å", "C4": "3 C (1 at 1.40, 1 at 1.41 and 1 at 1.42 Å)", "C5": "1 H at 1.09 Å, 1 O at 1.26 Å and 1 N at 1.32 Å (O–C–N 122°)", "C6": "1 N at 1.16 Å and 1 C at 1.41 Å (N–C–C 180°)", "O1 and O2": "1 C at 1.25 to 1.26 Å and 1 Cu at 1.95 to 1.98 Å (C–O–Cu 118 to 127°)", "O3": "1 C at 1.24 Å and 1 Cu at 2.30 Å (C–O–Cu 108°)", "N1": "3 C (1 at 1.32 and 2 at 1.45 Å)", "N2": "1 C at 1.16 Å", "H1, H2, H3, H4, H5, H6 and H7": "1 C at 1.08 to 1.09 Å"}, "lowest_mixture_of_other_formulas": [{"formula": "NH4CH2O2N", "space_group": "Ibam", "share_of_atoms": 0.423, "formation_energy_eV_per_atom": -0.731, "structure_is_from": "the Materials Project"}, {"formula": "C", "share_of_atoms": 0.295}, {"formula": "NH4HCO3", "space_group": "Pccn", "share_of_atoms": 0.256, "formation_energy_eV_per_atom": -0.965, "structure_is_from": "the Materials Project"}, {"formula": "Cu", "share_of_atoms": 0.026}], "energy_above_that_mixture_meV_per_atom": 275}, "measured": ["Measured at 200 K: a = 6.000 Å, b = 7.988 Å, c = 8.967 Å, α = 75.72°, β = 76.57° and γ = 88.05° (Chang et al., Journal of Materials Chemistry A, 2019; COD 7237676). The relaxed volume is 6.4% smaller. In the measured cell, the relaxed fractional coordinates put every atom but H within 0.16 Å of its measured place, and every H within 0.31 Å. A measured place of H is often rough, above all where it was found with X-rays, which hardly see H and put it too near the atom that it is bonded to.", "Measured: volume 10.38 Å³/atom (200 K, diffraction)."], "structure": {"cell": {"a": 5.875, "b": 7.974, "c": 8.51, "alpha": 78.41, "beta": 76.12, "gamma": 88.71}, "sites": [["Cu", "1a", 0, 0, 0], ["C", "2i", 0.1038, 0.7421, 0.5187], ["C", "2i", 0.1167, 0.3458, 0.9637], ["C", "2i", 0.1386, 0.6591, 0.9383], ["C", "2i", 0.2388, 0.5037, 0.9009], ["C", "2i", 0.2643, 0.9173, 0.249], ["C", "2i", 0.474, 0.5067, 0.8099], ["C", "2i", 0.4734, 0.1804, 0.5735], ["O", "2i", 0.0664, 0.9248, 0.2164], ["O", "2i", 0.2093, 0.2055, 0.9456], ["O", "2i", 0.245, 0.7994, 0.8953], ["N", "2i", 0.2955, 0.8362, 0.3931], ["N", "2i", 0.3332, 0.4914, 0.2657], ["H", "2i", 0.0431, 0.2711, 0.5347], ["H", "2i", 0.0504, 0.8091, 0.6213], ["H", "2i", 0.1621, 0.6149, 0.5643], ["H", "2i", 0.3494, 0.0901, 0.6649], ["H", "2i", 0.4209, 0.9793, 0.1607], ["H", "2i", 0.4138, 0.3107, 0.577], ["H", "2i", 0.4831, 0.1576, 0.4499]], "relaxed_in": "r²SCAN+rVV10", "before_relaxation": {"source": "a measured one from the Crystallography Open Database", "space_group": "P-1", "cell": {"a": 6, "b": 7.988, "c": 8.967, "alpha": 75.72, "beta": 76.57, "gamma": 88.05}, "sites": [["Cu", "1a", 0, 0, 0], ["C", "2i", 0.1039, 0.7509, 0.5108], ["C", "2i", 0.1152, 0.3485, 0.9618], ["C", "2i", 0.1354, 0.6605, 0.943], ["C", "2i", 0.2335, 0.5074, 0.905], ["C", "2i", 0.2622, 0.9116, 0.2433], ["C", "2i", 0.466, 0.515, 0.8158], ["C", "2i", 0.4777, 0.1846, 0.5841], ["O", "2i", 0.0695, 0.9216, 0.2103], ["O", "2i", 0.2034, 0.2082, 0.9411], ["O", "2i", 0.2379, 0.802, 0.9037], ["N", "2i", 0.2935, 0.8373, 0.3844], ["N", "2i", 0.3488, 0.4797, 0.257], ["H", "2i", 0.0357, 0.2422, 0.5291], ["H", "2i", 0.0801, 0.8073, 0.5985], ["H", "2i", 0.14, 0.6293, 0.5482], ["H", "2i", 0.3674, 0.1101, 0.6713], ["H", "2i", 0.3917, 0.9603, 0.1623], ["H", "2i", 0.4343, 0.3055, 0.5745], ["H", "2i", 0.4781, 0.1527, 0.4852]]}}, "notes_on_the_results": {"notes": ["DFT reaches this structure both by itself and after a learned potential has taken the relaxation's first steps. No distortion of lower symmetry was looked for, except any that an order of spins or orbitals brings, so the crystal may be unstable against one.", "Another state ties with parallel spins, which are shown by convention.", "The lowest orders that were compared lie within 1 meV per magnetic atom of each other, so in this method the crystal would order only below about 10 K, if at all, unless other pairs of spins couple more strongly.", "Its volume ends 6% smaller than in the measured structure from which it began. The calculation leaves out thermal and zero-point expansion.", "The strongest bonds, judged by their lengths, form chains, and the shortest contact between those is H–H at 2.33 Å. Between atoms other than H it is N–N at 3.14 Å.", "The magnetic order is undecided, since the lowest states are too close to rank with confidence.", "The gap depends on the order: in r²SCAN+rVV10 and on the same k-points, another state, with opposed spins and no net moment, has a gap that is 0.13 eV wider.", "The band gap is indirect, from the zone-boundary point k = (0, 0, 0.5) to the zone-boundary point k = (0.5, 0, 0.5). Both edges of the gap belong to the minority spin. The least direct gap within one spin lies at the zone-boundary point k = (0.5, 0, 0). Here k is in the reciprocal axes of the conventional cell."]}, "run_times": {"relaxation_and_ground_state": ["The learned potential PET-MAD, first guess at the structure, which DFT may not use (39 atoms): 28 s on 4 vCPUs (AMD EPYC).", "r²SCAN+rVV10 single point, 15 runs: from 5 s (39 atoms, 16 k-points, light settings) to 16 s (39 atoms, 24 k-points, spin-polarised) on 16 vCPUs (AMD EPYC), summing to 2.7 min.", "r²SCAN+rVV10 relaxation, 7 runs (spin-polarised): from 16 s (39 atoms, 32 k-points, 2 steps) to 61 s (78 atoms, 60 k-points, 2 steps) on 16 vCPUs (AMD EPYC), summing to 4.5 min.", "r²SCAN+rVV10 single point with band energies, 2 runs (39 atoms, 120 k-points, spin-polarised): 37 s (bands at 22 k-points) and 43 s (bands at 106 k-points) on 16 vCPUs (AMD EPYC).", "Together these used 2.3 vCPU-hours."]}}